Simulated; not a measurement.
{"formula": "Ga4GeSb2Te", "space_group": "I-42m", "property": "point defect", "of": {"defect": "Sb on Ge's site"}, "method": {"name": "r²SCAN+rVV10 supercell at one k-point, searched from several starting structures in PBEsol, corrected for its size, and set against HSE06's band edges", "program": "VASP 6.6.1, with our DFT code for the band edges and the permittivity, and pydefect 0.10.1 for the correction", "known_error": "This sort of defect wasn't checked systematically, but donors' levels deeper than 0.1 eV were 0.4 eV from measured ones on average, and anion vacancies' 0.6 eV; formation energies were 0.5 eV off for Schottky and Frenkel pairs, nearly all in halides, and a like calculation of neutral oxygen vacancies was 0.8 eV off."}, "notes": ["Charges from +1 to −1 were calculated, in a supercell of 48 atoms whose images lie 11.3 Å apart. There, at one mean-value k-point, away from Γ, VASP relaxed eight defect structures with PBEsol, and then, with r²SCAN+rVV10, the best at each charge that the defect held. A relaxation stops, often at its first step in the second functional, once it is predicted to gain under 4 meV more in the first or 8 meV in the second, and that gain is counted. One that runs out of steps may have up to 50 meV left. The size correction (after Kumagai and Oba) uses a static permittivity of 16.1 to 16.5 by axis.", "Only the nearest neighbours are listed, so longer bonds may be left out.", "The remaining notes are on the crystal's structure and ground state.", "The ground state's two gaps alone don't show whether spin–orbit coupling has inverted the bands.", "Without spin–orbit coupling, a narrow gap in r²SCAN+rVV10 of a compound of Sb, Te, Hg or Tl can be too wide as well as too narrow.", "With spin–orbit coupling a gap in r²SCAN+rVV10 is usually too narrow, unless the bands are inverted, so it needn't be nearer the real one than the gap without."], "caution": "Some of these results are doubtful; see the notes after them.", "values": {"host_band_gap_eV": 0.91, "stable_charges": [1, 0], "transition_levels": [{"charges": "+1/0", "above_valence_band_eV": 0.9, "below_conduction_band_eV": 0.01, "kind": "shallow donor"}], "formation_energy_with_fermi_level_at_valence_band_top_eV": {"+1": -0.01, "0": 0.89}, "formation_energy_with_fermi_level_in_mid_gap_eV": 0.44, "growth_for_these_energies": {"favours_the_defect": "most", "chemical_potentials_from_elements_at_0_K_eV": {"Sb": -0.35, "Ge": -0.01}, "in_equilibrium_with": ["the phases into which the crystal would decompose, in its place", "solid GaSb from the Materials Project", "solid Ga₂GeTe from Alexandria", "solid GaTe from the Materials Project"]}, "opposite_growth": {"chemical_potentials_from_elements_at_0_K_eV": {"Sb": -0.41, "Ge": 0.0}, "in_equilibrium_with": ["the phases into which the crystal would decompose, in its place", "elemental Ga", "elemental Ge", "solid GaSb from the Materials Project"], "adds_to_formation_energy_eV": 0.07}}, "structure": {"cell": {"a": 6.022, "c": 12.047}, "sites": [["Ga", "8i", 0.228, 0.228, 0.1223], ["Ge", "2a", 0, 0, 0], ["Sb", "4d", 0, 0.5, 0.25], ["Te", "2b", 0, 0, 0.5]], "relaxed_in": "r²SCAN+rVV10", "starting_structure": "a calculated one, made by putting other elements into a structure from the Materials Project or the Crystallography Open Database and relaxing it with the learned potential PET-OMat"}, "ground_state": {"method": "r²SCAN+rVV10", "program": "our DFT code", "energy_above_hull_meV_per_atom": 5, "magnetic_order": "none"}, "notes_on_the_results": {"notes": ["Aligned by the mean electrostatic potential, HSE06's valence-band top lies 0.13 eV below r²SCAN+rVV10's, and its conduction-band bottom 0.23 eV above r²SCAN+rVV10's, whose gap is 0.55 eV with the supercell's settings. These values leave out spin–orbit coupling, which narrows the ground state's gap by 0.19 eV. Unless it is said below, a deep level stays put while those edges move, so its depth changes by that edge's shift.", "The level (+1/0) is shallow: no deeper state of its electron was found by a search that began in PBEsol, and a hydrogen-like model with a calculated band mass of 0.15 free-electron masses binds it by under 0.01 eV.", "At a charge of +1, it has 4 Ga at 2.63 Å, where Ge had 4 Ga at 2.44 Å.", "These energies put the crystal 5 meV per atom above its competing phases of other formulas, which is within the functional's error, so it is taken as level with them, which narrows the chemical potentials' range or fixes them.", "At a charge of −1 the extra electrons spread widely from each of the search's usual starting structures that settled in PBEsol, whose conduction band lies too low. So three distorted starting structures were relaxed again at a k-point where that band lies 0.45 eV higher. The lowest structure that kept those electrons localised gave no such state back at the usual k-point, with its atoms held. A DX centre isn't ruled out.", "With the Fermi level less than 0.01 eV above the valence-band top its energy is below zero, so it would form until it had pushed the Fermi level back."]}, "run_times": {"this_property": ["Our DFT code, r²SCAN single point, 2 runs (8 atoms): 8 s (75 k-points) and 9 s (200 k-points) on 4 vCPUs (Intel Xeon).", "Our DFT code, r²SCAN single point with band energies, 3 runs (8 atoms, 5×5×5 k-mesh): from 9 s (bands at 4 k-points) to 20 s (bands at 70 k-points) on 4 vCPUs (Intel Xeon), summing to 39 s.", "Our DFT code, HSE06 single point with band energies (8 atoms, 75 k-points, bands at 1 k-point): 53 s on 16 vCPUs (AMD EPYC).", "Our DFT code, r²SCAN DFPT Γ-point phonons, permittivity and Born charges with their ground state (8 atoms, 200 k-points, further k-points of its own for the field's response): 2.4 min on 16 vCPUs (Intel Xeon).", "pydefect, finite-size charge corrections, 8 runs: 2 to 3 s each on 4 vCPUs, summing to 18 s.", "Its runs, timed or not, include those on the perfect crystal, and any on an element, but not those behind its hull of competing phases."]}}